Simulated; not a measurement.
{"formula": "Ag2Au3F6", "space_group": "R-3c", "property": "Mössbauer parameters", "of": {"nucleus": "197Au"}, "method": {"name": "r²SCAN", "program": "dft", "known_error": "Those of linear gold(I) were 11 to 38% too small, and those of square-planar gold(III) up to 1.9 mm/s off, most of all where the measured one is near zero."}, "notes": ["Spin–orbit coupling is left out, which can move the gradients at and beside Au. In our tests it moved some heavy elements' by next to nothing, and Bi's in Bi₂Se₃ by over half."], "values": {"sites": {"Au": {"isomer_shift_mm_per_s": null, "quadrupole_splitting_mm_per_s": -0.97, "Vzz_1e21_V_per_m2": -9.1, "asymmetry": 0.02, "Vzz_axis": "along c (towards a neighbouring F)"}}}, "structure": {"cell": {"a": 5.223, "c": 43.402}, "sites": [["Ag", "12c", 0, 0, 0.1667], ["Au", "18e", 0.3346, 0, 0.25], ["F", "36f", -0.0001, 0.3324, 0.8707]], "relaxed_in": "r²SCAN", "starting_structure": "a calculated one from the Alexandria database"}, "ground_state": {"method": "r²SCAN", "program": "dft", "energy_above_hull_meV_per_atom": 82, "magnetic_order": "none"}, "notes_on_the_results": {"notes": ["The parameters are for atoms at rest. Velocities are for the γ ray of 77.3 keV. The splitting has the sign of eQVzz, for the ground level's tabulated quadrupole moment Q of +547 mb (Stone, IAEA, INDC(NDS)-0833, 2021).", "At Au the isomer shift comes out as −1.00 mm/s.", "By Löwdin's projections in the DFT code, Au's d orbitals hold 9.43 electrons, and dxy + dx²−y² − (dxz + dyz)/2 − dz² is +0.46, with z along the axis of Vzz. These counts move charge from anions to cations, so they compare only between sites with like neighbours, and to about 0.03 electron. A positive imbalance makes Vzz more positive, but uneven p orbitals, which aren't counted, often outweigh it.", "The isomer shift is against a source in Pt, from the density at the nucleus by a straight line that is fitted to the measured shifts of 12 sites. It misses those by nearly a fifth of their range, so the shift isn't given as a value.", "The remaining notes are on the crystal's structure and ground state.", "The ground state's Fermi level lies about 0.3 eV below a gap of about 0.6 eV, with 2 holes between them for every 22 atoms."]}, "run_times": {"this_property": ["r²SCAN single point with electric field gradients (22 atoms, 675 k-points): 67 s on 4 vCPUs (Intel Xeon).", "r²SCAN single point with electric field gradients on a coarser k-mesh as a check (22 atoms, 338 k-points): 97 s on 4 vCPUs (Intel Xeon).", "r²SCAN single point (22 atoms, 338 k-points): 22 s on 16 vCPUs (AMD EPYC).", "Together these used 17 vCPU-minutes."]}}